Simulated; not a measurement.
{"formula": "Ba2ZnSb2", "space_group": "Ibam", "property": "point defect", "of": {"defect": "Sb vacancy"}, "method": {"name": "r²SCAN+rVV10 supercell at one k-point, searched from several starting structures in PBEsol, corrected for its size, and set against HSE06's band edges", "program": "VASP 6.6.1, with our DFT code for the band edges and the permittivity, and pydefect 0.10.1 for the correction", "known_error": "Seven anion vacancies' levels were 0.6 eV from measured ones on average; formation energies were 0.5 eV off for Schottky and Frenkel pairs, nearly all in halides, and a like calculation of neutral oxygen vacancies was 0.8 eV off."}, "notes": ["Charges from +3 to +1 were calculated, in a supercell of 50 atoms whose images lie 13.1 Å apart. There, at one mean-value k-point, away from Γ, VASP relaxed seven defect structures with PBEsol, and then, with r²SCAN+rVV10, the best at each charge that the defect held. A relaxation stops, often at its first step in the second functional, once it is predicted to gain under 4 meV more in the first or 8 meV in the second, and that gain is counted. One that runs out of steps may have up to 50 meV left. The size correction (after Kumagai and Oba) uses a static permittivity of 16 to 23 by axis.", "The remaining notes are on the crystal's structure and ground state.", "Without spin–orbit coupling, a narrow gap in r²SCAN+rVV10 of a compound of Sb, Te, Hg or Tl can be too wide as well as too narrow.", "With spin–orbit coupling a gap in r²SCAN+rVV10 is usually too narrow, so it needn't be nearer the real one than the gap without."], "caution": "Some of these results are doubtful; see the notes after them.", "structure": {"cell": {"a": 7.197, "b": 14.161, "c": 6.966}, "sites": [["Ba", "8j", 0.2038, 0.3632, 0], ["Zn", "4a", 0, 0, 0.25], ["Sb", "8j", 0.2054, 0.1104, 0]], "relaxed_in": "r²SCAN+rVV10", "starting_structure": "a measured one from the Crystallography Open Database"}, "values": {"host_band_gap_eV": 0.8, "stable_charges": [1, 0], "further_charges_may_be_stable": true, "transition_levels": [{"charges": "+1/0", "above_valence_band_eV": 0.77, "below_conduction_band_eV": 0.03, "kind": "shallow donor"}], "formation_energy_with_fermi_level_at_valence_band_top_eV": {"+1": 1.1, "0": 1.87}, "formation_energy_with_fermi_level_in_mid_gap_eV": 1.5, "growth_for_these_energies": {"favours_the_defect": "most", "chemical_potentials_from_elements_at_0_K_eV": {"Sb": -1.27}, "in_equilibrium_with": ["solid Ba₅Sb₄ from the Materials Project", "solid BaZn₁₃ from the Materials Project"]}, "opposite_growth": {"chemical_potentials_from_elements_at_0_K_eV": {"Sb": -0.2}, "in_equilibrium_with": ["solid BaZn₂Sb₂ from the Materials Project", "solid Ba₂Sb₃ from the Materials Project"], "adds_to_formation_energy_eV": 1.07}}, "ground_state": {"method": "r²SCAN+rVV10", "program": "our DFT code", "energy_above_hull_meV_per_atom": 0, "magnetic_order": "none"}, "notes_on_the_results": {"notes": ["Aligned by the mean electrostatic potential, HSE06's valence-band top lies 0.15 eV below r²SCAN+rVV10's, and its conduction-band bottom 0.16 eV above r²SCAN+rVV10's, whose gap is 0.48 eV with the supercell's settings. These values leave out spin–orbit coupling, which narrows the ground state's gap by 0.20 eV. Unless it is said below, a deep level stays put while those edges move, so its depth changes by that edge's shift.", "The level (+1/0) is shallow: no supercell had that charge, and a hydrogen-like model with a calculated band mass of 0.64 free-electron masses binds it by roughly 0.025 eV.", "At a charge of +1, its 2 nearest Zn (at first 2.77 Å away) move about 0.3 Å inwards.", "At a charge of +3 it or the atoms near it can rearrange, but the best such structure that was found misses being stable by 0.47 eV where it comes nearest: its 2 nearest Zn (at first 2.77 Å away) move about 0.3 Å outwards.", "No run was made at a charge of 0, so a deeper state there isn't ruled out. No run was made at a negative charge, since the search stops where PBEsol shows no level of the defect's own for more electrons, so such a state isn't ruled out.", "These numbers aren't settled, and are only for information. With the Fermi level at the valence-band top, the formation energy came out at 1.56 eV at a charge of +3 and 1.23 eV at +2."]}, "run_times": {"this_property": ["Our DFT code, r²SCAN single point, 2 runs (10 atoms): 12 s (32 k-points) and 15 s (128 k-points) on 4 vCPUs (AMD EPYC).", "Our DFT code, r²SCAN single point with band energies (10 atoms, 72 k-points, bands at 80 k-points): 10 s on 16 vCPUs (AMD EPYC).", "Our DFT code, r²SCAN single point with band energies, 2 runs (10 atoms): 9 s (48 k-points, bands at 4 k-points) and 18 s (72 k-points, bands at 22 k-points) on 4 vCPUs.", "Our DFT code, HSE06 single point with band energies (10 atoms, 48 k-points, bands at 2 k-points): 3.6 min on 16 vCPUs (AMD EPYC).", "Our DFT code, r²SCAN DFPT Γ-point phonons, permittivity and Born charges with their ground state (10 atoms, 128 k-points, further k-points of its own for the field's response): 8.3 min on 4 vCPUs (Intel Xeon 6975P-C).", "pydefect, finite-size charge corrections, 10 runs: 2 to 3 s each on 4 vCPUs (AMD EPYC), summing to 21 s.", "Its runs, timed or not, include those on the perfect crystal, and any on an element, but not those behind its hull of competing phases."]}}